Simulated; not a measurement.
{"material": "amorphous B₄₇N₃₀H₂₃ at 2.021 g/cm³", "family": "covalent amorphous films", "design": {"base": "B", "second": "H", "second_percent": 23, "third": "N", "third_percent": 30, "fourth": null, "fourth_percent": 0, "packing": 71}, "nominal_atomic_percent": {"B": 47.0, "H": 23.0, "N": 30.0}, "method": "One cell of this glass, which learned potentials quenched from the melt and DFT then relaxed. One cell's values scatter about the glass's. Springs hindered gas molecules from forming while it was hot, and where there is Si they also hinder any O from bonding to C or H. The density is an input. So fast a quench leaves far more dangling bonds than a real film has, and the composition may really crystallise or unmix. VASP then calculated the cells in r²SCAN+rVV10 at one k-point, without spin. A cell counts as relaxed if no force is over 0.15 eV/Å. A learned potential proposes how the ions follow a strain or a field, and directions in which it slides are pinned. That can leave one cell's modulus a fifth too high. The moduli are Voigt's averages, an upper bound. Neighbours are counted within 0.4 Å of the sum of their covalent radii but not across four-membered rings, and their means are over the atoms other than hydrogen. The mean bond length averages each kind of bond's median, and leaves out bonds to hydrogen. The formation energy is from the elements' crystals and molecules, whose runs had their own cutoff and k-meshes, with no correction. The electrons' responses are plain r²SCAN's. The spectrum is of independent electrons on a finer mesh, with the empty bands raised by HSE06's shift. The index is at 633 nm, from ε∞ in a finite field, with that spectrum's dispersion. A defect's absorption can pull a cell's index below √ε∞.", "check_against_measurements": {"summary": "Against measurements on deposited films, at their measured densities, this method's mean error, and its root-mean-square error in a change, were: Young's modulus 15% high and 31% (9 cases, and 4 with no value); index 31% high and 76% (10 cases, and 7 with no value); dielectric constant κ 4% low and 23% (13 cases, and 1 with no value). Over amorphous materials of all sorts, they were 1% high and 2% for 50 bond lengths, and 1% high and 13% for 53 coordination numbers. The index did no better than predicting no change. No formation energy or thermal conductivity was compared.", "properties": {"Young's modulus": {"bar": "missed, with an error in a change of 31%, against a bar of 22% and 143% for predicting no change", "least_change_taken_as_resolved": "37%"}, "dielectric constant κ": {"bar": "missed, with an error in a change of 23%, against a bar of 15% and 40% for predicting no change", "least_change_taken_as_resolved": "27%"}, "mean bond length": {"bar": "missed, with an error in a change of 2.7% among films, against a bar of 2% and 22% for predicting no change", "least_change_taken_as_resolved": "4%"}, "mean coordination number": {"bar": "missed, with an error in a change of 13% (15% among films), against a bar of 10% and 69% for predicting no change", "least_change_taken_as_resolved": "17%"}}, "failed": {"refractive index": "an error in a change of 76%, against a bar of 3.5% and 18% for predicting no change"}}, "atoms_in_the_cell": {"B": 55, "H": 27, "N": 36}, "density_g_per_cm3": 2.021, "youngs_modulus_gpa": 158.049, "mean_coordination": 3.703, "mean_bond_length_angstrom": 1.547, "formation_energy_ev_per_atom": -0.571, "pressure_gpa": 1.836, "bulk_modulus_gpa": 109.761, "shear_modulus_gpa": 62.717, "failures": [], "structure_from_the_learned_potential": {"cubic_cell_side_angstrom": 9.744, "positions_angstrom": {"B": [[5.077, 0.585, 8.027], [5.582, 2.415, 9.537], [8.821, 4.964, 0.409], [0.637, 1.494, 9.322], [4.569, 0.618, 6.192], [7.62, 2.177, 4.018], [8.091, 9.459, 3.902], [0.205, 1.068, 4.922], [6.315, 4.657, 0.276], [5.889, 2.366, 5.616], [5.901, 6.208, 5.061], [3.81, 4.215, 0.011], [1.794, 7.295, 5.38], [2.289, 9.701, 8.06], [1.18, 3.46, 9.365], [0.003, 7.27, 0.303], [2.194, 6.337, 0.426], [9.245, 2.518, 7.564], [4.373, 7.639, 7.182], [0.814, 5.273, 4.311], [1.265, 7.556, 7.943], [6.315, 6.131, 3.358], [2.27, 9.352, 1.76], [5.339, 2.54, 3.857], [1.013, 4.896, 1.91], [5.692, 8.73, 0.913], [7.998, 2.79, 0.522], [7.205, 7.09, 4.405], [6.561, 0.719, 2.438], [7.526, 1.702, 5.779], [8.13, 8.762, 1.457], [4.199, 0.705, 2.183], [3.137, 2.042, 9.01], [4.149, 1.965, 5.106], [7.53, 1.069, 8.659], [5.48, 9.27, 5.273], [3.834, 8.695, 5.889], [5.034, 5.113, 4.109], [0.886, 0.827, 2.53], [4.829, 6.624, 0.12], [0.074, 5.74, 6.602], [7.277, 6.898, 0.268], [1.929, 7.018, 2.912], [6.315, 0.691, 6.467], [9.568, 9.662, 7.425], [3.845, 9.29, 7.512], [5.212, 7.623, 5.712], [1.981, 9.058, 4.058], [0.198, 3.056, 3.398], [0.719, 9.499, 1.163], [9.7, 2.624, 0.904], [5.819, 6.45, 6.784], [9.185, 3.501, 5.363], [5.147, 4.989, 6.047], [3.828, 1.913, 3.27]], "H": [[6.201, 8.482, 5.984], [0.348, 0.58, 6.093], [8.973, 5.85, 7.416], [8.645, 9.002, 7.059], [7.102, 5.423, 2.791], [3.917, 5.228, 3.718], [7.979, 4.216, 3.604], [3.713, 8.377, 0.314], [3.497, 2.882, 5.527], [3.643, 6.809, 7.648], [1.57, 2.702, 5.078], [1.047, 3.87, 7.271], [6.818, 6.512, 7.418], [0.35, 0.484, 0.269], [3.283, 1.293, 4.267], [2.099, 5.952, 6.911], [5.298, 3.369, 7.364], [3.965, 4.983, 6.263], [3.191, 0.36, 1.296], [6.778, 3.79, 6.819], [5.741, 9.409, 4.135], [2.969, 2.678, 2.951], [1.877, 8.975, 0.611], [8.328, 8.314, 5.57], [5.819, 7.009, 2.712], [5.42, 3.89, 3.756], [3.763, 5.621, 1.362]], "N": [[0.086, 4.882, 5.51], [0.392, 4.234, 0.705], [0.598, 2.538, 4.823], [4.558, 1.67, 8.887], [6.126, 6.053, 0.111], [1.349, 6.645, 6.737], [1.028, 8.945, 7.817], [4.632, 7.973, 0.374], [3.611, 5.714, 0.336], [7.042, 8.242, 0.694], [1.697, 6.155, 1.773], [8.438, 3.392, 3.985], [6.544, 0.385, 7.907], [8.642, 6.357, 0.174], [0.991, 0.313, 3.893], [9.121, 1.173, 8.294], [2.028, 1.177, 8.747], [7.647, 4.171, 0.515], [8.082, 8.166, 4.587], [7.796, 9.655, 2.513], [2.465, 8.521, 5.297], [9.5, 8.407, 1.106], [6.997, 1.945, 9.672], [5.405, 0.149, 1.741], [0.774, 4.408, 3.191], [2.415, 8.37, 2.821], [8.427, 2.762, 6.449], [8.369, 0.993, 4.63], [6.509, 1.933, 3.131], [2.718, 3.375, 9.446], [1.478, 6.538, 4.216], [0.398, 2.118, 2.27], [0.534, 3.431, 8.021], [5.191, 3.766, 0.165], [5.808, 3.63, 6.518], [1.315, 6.964, 9.286]]}}, "structure_relaxed_by_dft": {"cubic_cell_side_angstrom": 9.744, "positions_angstrom": {"B": [[5.044, 0.577, 8.035], [5.567, 2.43, 9.547], [8.789, 4.966, 0.406], [0.619, 1.538, 9.265], [4.512, 0.654, 6.187], [7.581, 2.169, 4.102], [8.12, 9.429, 3.938], [0.199, 1.062, 4.927], [6.29, 4.671, 0.319], [5.953, 2.359, 5.58], [5.922, 6.218, 5.043], [3.802, 4.224, 0.054], [1.84, 7.266, 5.358], [2.255, 9.714, 8.056], [1.175, 3.488, 9.364], [9.735, 7.252, 0.292], [2.183, 6.322, 0.426], [9.249, 2.512, 7.554], [4.349, 7.679, 7.205], [0.816, 5.266, 4.309], [1.313, 7.531, 7.93], [6.155, 6.296, 3.307], [2.225, 9.346, 1.736], [5.322, 2.503, 3.814], [0.988, 4.887, 1.913], [5.68, 8.747, 0.888], [7.985, 2.793, 0.522], [7.205, 7.078, 4.416], [6.598, 0.728, 2.428], [7.534, 1.671, 5.798], [8.094, 8.731, 1.48], [4.298, 0.775, 2.228], [3.128, 2.064, 9.003], [4.156, 1.968, 5.118], [7.49, 1.047, 8.661], [5.452, 9.257, 5.29], [3.821, 8.689, 5.915], [5.025, 5.11, 4.137], [0.856, 0.846, 2.555], [4.811, 6.645, 0.102], [0.183, 5.7, 6.635], [7.257, 6.905, 0.242], [1.897, 7.013, 2.89], [6.278, 0.667, 6.464], [9.534, 9.624, 7.515], [3.795, 9.32, 7.514], [5.184, 7.604, 5.782], [1.999, 9.061, 4.02], [0.138, 3.059, 3.402], [0.677, 9.466, 1.124], [9.688, 2.637, 0.888], [5.99, 6.413, 6.731], [9.196, 3.508, 5.364], [5.221, 4.985, 6.075], [3.791, 1.923, 3.276]], "H": [[6.252, 8.598, 5.972], [0.398, 0.6, 6.077], [9.113, 5.852, 7.477], [8.621, 9.006, 7.062], [7.058, 5.656, 2.783], [3.884, 5.115, 3.766], [7.938, 4.199, 3.62], [3.752, 8.469, 0.086], [3.526, 2.922, 5.504], [3.761, 6.798, 7.772], [1.576, 2.699, 5.016], [1.215, 3.653, 7.257], [6.968, 6.538, 7.406], [0.261, 0.62, 0.414], [3.289, 1.249, 4.235], [2.245, 5.96, 6.913], [5.304, 3.311, 7.321], [4.039, 5.001, 6.38], [3.114, 0.382, 1.351], [6.81, 3.758, 6.866], [5.677, 9.363, 4.134], [2.965, 2.705, 2.897], [1.785, 8.999, 0.558], [8.513, 8.191, 5.535], [5.511, 7.026, 2.603], [5.451, 3.875, 3.779], [3.781, 5.668, 1.394]], "N": [[0.123, 4.873, 5.523], [0.367, 4.233, 0.7], [0.593, 2.531, 4.804], [4.541, 1.704, 8.877], [6.102, 6.061, 0.102], [1.466, 6.619, 6.726], [0.999, 8.918, 7.86], [4.611, 8.005, 0.34], [3.607, 5.727, 0.364], [7.025, 8.246, 0.677], [1.671, 6.137, 1.765], [8.427, 3.386, 3.991], [6.527, 0.345, 7.921], [8.623, 6.355, 0.155], [0.979, 0.294, 3.875], [9.119, 1.159, 8.301], [2.001, 1.196, 8.752], [7.625, 4.18, 0.56], [8.161, 8.118, 4.581], [7.782, 9.612, 2.549], [2.477, 8.501, 5.25], [9.47, 8.389, 1.105], [6.986, 1.958, 9.663], [5.429, 0.185, 1.698], [0.75, 4.399, 3.185], [2.391, 8.363, 2.764], [8.45, 2.746, 6.454], [8.382, 0.966, 4.654], [6.519, 1.926, 3.137], [2.706, 3.396, 9.466], [1.453, 6.543, 4.193], [0.357, 2.113, 2.243], [0.56, 3.435, 8.004], [5.172, 3.77, 0.218], [5.857, 3.6, 6.512], [1.307, 6.942, 9.273]]}}, "run_times": ["melt and quenches on learned NEPs in LAMMPS, and an anneal on PET-MAD-S 1.6, 6 runs (118 to 120 atoms): 6,393 to 8,726 s each on 4 vCPUs (AMD EPYC).", "r²SCAN+rVV10 relaxation in VASP, 6 runs (118 to 120 atoms): 464 to 936 s each on 16 vCPUs (AMD EPYC, Intel Xeon).", "r²SCAN response to a field in VASP, 4 runs (118 to 120 atoms): 754 to 1,521 s each on 16 vCPUs (AMD EPYC, Intel Xeon).", "r²SCAN+rVV10 force constants in VASP, 4 runs (118 to 120 atoms): 390 to 801 s each on 16 vCPUs (AMD EPYC, Intel Xeon).", "r²SCAN+rVV10 elastic constants in VASP, 6 runs (118 to 120 atoms): 579 to 1,251 s each on 16 vCPUs (AMD EPYC, Intel Xeon).", "HSE06 levels in VASP, 4 runs (118 to 120 atoms): 62 to 80 s each on 16 vCPUs (AMD EPYC).", "r²SCAN optical spectrum in VASP, 4 runs (118 to 120 atoms): 195 to 422 s each on 16 vCPUs (AMD EPYC, Intel Xeon).", "r²SCAN response to a field in VASP (again, by damped steps, as the Born charges had missed their sum rule) (120 atoms): 2,111 s on 16 vCPUs (Intel Xeon)."]}